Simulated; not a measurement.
{"formula": "Ag2VI3O11", "space_group": "Pbca", "property": "a calculation that gave no result", "of": "relaxed structure and ground state", "method": {"name": "PBEsol", "program": "VASP 6.6.1", "in_general": "The crystal is relaxed with density functional theory in VASP, a plane-wave PAW code, using PBEsol, a GGA functional, with spin. DFT starts from a learned potential's guess (PET-MAD or PET-OMat) where that lies near the starting structure, and from the starting structure too where the guess goes far. A few collinear magnetic orders are tried wherever a moment survives, and the relaxation keeps the starting symmetry unless such an order lowers it. All this is at 0 K, for perfectly ordered crystals, without zero-point energy, spin–orbit coupling, a Hubbard U or long-range dispersion forces. VASP gives the energies, forces and stresses, and our own optimiser moves the atoms and the cell, with the stress corrected for the finite cutoff."}, "notes": ["Its times may leave out other runs that it had begun."], "structure": {"relaxed_in": null, "starting_structure": "a measured one from the Crystallography Open Database", "before_relaxation": {"space_group": "Pbca", "cell": {"a": 7.172, "b": 35.245, "c": 7.776}, "sites": [["Ag", "8c", 0.0529, 0.0834, 0.2249], ["Ag", "8c", 0.0536, 0.2385, 0.7829], ["V", "8c", 0.0485, 0.5805, 0.7778], ["I", "8c", 0.1777, 0.6847, 0.0531], ["I", "8c", 0.1871, 0.6484, 0.5332], ["I", "8c", 0.2482, 0.0076, 0.0165], ["O", "8c", 0.0179, 0.1196, 0.8801], ["O", "8c", 0.0458, 0.6867, 0.4612], ["O", "8c", 0.0545, 0.5301, 0.9022], ["O", "8c", 0.0561, 0.0369, 0.9447], ["O", "8c", 0.0747, 0.1869, 0.4173], ["O", "8c", 0.0835, 0.6055, 0.947], ["O", "8c", 0.1813, 0.6896, 0.8229], ["O", "8c", 0.202, 0.6213, 0.3351], ["O", "8c", 0.2211, 0.5312, 0.2225], ["O", "8c", 0.2207, 0.7336, 0.1053], ["O", "8c", 0.2348, 0.0738, 0.6925]]}}, "notes_on_the_results": {"notes": ["It was stopped before it finished."]}, "run_times": {"this_calculation": ["The learned potential PET-OMat, first guess at the structure, which DFT may not use (136 atoms): 37 s on 4 vCPUs (AMD EPYC).", "VASP, PBEsol single point, 2 runs (136 atoms, 9 k-points, spin-polarised, light settings): 94 to 96 min each on 32 vCPUs (AMD EPYC).", "The learned potential PET-OMat, finite-difference Hessian to precondition DFT's relaxation, 2 runs (136 atoms): 36 to 52 s each on 4 vCPUs (AMD EPYC).", "VASP, PBEsol relaxation, unfinished, 2 runs (136 atoms): 10 h (12 k-points) and 10 h (4 k-points) on 32 vCPUs.", "Together these used 742 vCPU-hours."]}}